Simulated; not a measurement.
{"subject": "Segregation of Al in place of Cu to the (112)[1-10] symmetric tilt boundary of CuAl2 (θ phase)", "series": ["Guests in place of Cu at the (112)[1-10] symmetric tilt boundary of CuAl2 (θ phase), in which the guest changes", "Al in place of Cu at the grain boundaries of CuAl2 (θ phase), in which the boundary changes"], "method": "Plane-wave PAW r²SCAN, at a cutoff of 450 eV, with no spin–orbit coupling, zero-point energy or entropy. The periodic cell has 138 sites and one guest for every 0.83 nm² of the boundary, 9.8 Å from its images. Its size is fixed, and its second boundary, whose atoms are held, is 12.1 Å away. The learned potential PET-MAD proposed forms at the boundary from 61 starts. r²SCAN relaxed 8 of those forms, mostly the likeliest to be lowest. The perfect crystal, in a cell of 96 sites, was searched likewise. A guest beside a vacancy wasn't tried, and a large one may lie lower there. Relaxations ran to 0.015 eV/Å, looser than the program's default, on 6 k-points with a Gaussian smearing of 0.25 eV. Each energy is a single point on 31 k-points, at a smearing of 0.15 eV, with a search for lower electronic states, extrapolated to no smearing. In those the program solves a few k-points and interpolates to the rest, which isn't its default, and the search's trials take a coarser mesh. The other cells' meshes are about as dense. The other methods are such single points on r²SCAN's lowest structures, scaled to their own volume of CuAl2: PBEsol (360 eV, lengths × 1.0011) and RPBE (360 eV, lengths × 1.0199). Neighbours are an element's atoms up to 1.25 times as far as its nearest. A Bader charge is left out where the program warned that the basins are ill-defined. A segregation energy is a form's energy less that of the guest's lowest form in the perfect crystal, so a negative one means that the boundary binds it. Whether the guest would dissolve or precipitate isn't tested.", "known_errors": "In our tests on 6 cases in conducting compounds, twice the area moved the lowest segregation energy by 0.03 eV on average (3% of the mean size, and at most 0.05 eV), and the change in the work of separation by 0.02 eV on average (2% of the mean size, and at most 0.03 eV). Harder searches on other potentials found a form over 0.05 eV lower, in the bulk or at the boundary, in 1 of 20 random cases, and on the faces in 1 of 20. The wider cells were of NiAl, RuAl and TiN, the searches were in those, ZrN and TaN, and neither had a silicide or an antisite.", "lab_check": "Too few measurements could be compared to pass or fail our segregation energies in conducting compounds. Against the only one, a loosely measured free energy in NiAl, r²SCAN bound the guest too strongly, by 438% of the measured size.", "clean_boundary": {"method": "r²SCAN", "crystal": "θ phase", "disorientation_deg": 59.03, "energy_J_m2": 0.232, "excess_volume_A": 0.06, "work_of_separation_J_m2": 2.27, "roomiest_hole_radius_A": 2.33, "roomiest_hole_radius_in_the_bulk_A": 1.85, "repeat_in_coincidence_cells": 2, "found_by": "A search of 14,672 trials on interatomic potentials, ranked by the learned PET-MAD, varied the grains' slide, the boundary's number of atoms and its repeat, at the crystal's composition. r²SCAN relaxed the lowest candidates, and this is the lowest of those that ended soundly, or the simplest that ties with it."}, "in_the_perfect_crystal": [{"form": "in place of Cu", "r²SCAN": {"site_without_the_guest": {"neighbours": "2 Cu at a mean 2.40 Å and 8 Al at a mean 2.56 Å", "Voronoi_volume_A3": 12.1}, "guest_to_neighbours_A": {"Cu": [2.37, 2.37], "Al": [2.66, 2.66, 2.66, 2.66, 2.66, 2.67, 2.67, 2.67]}, "guest_Voronoi_volume_A3": 13.3, "largest_move_of_the_host_A": 0.11, "guest_Bader_charge_e": 0.18}}], "at_the_boundary": [{"form": "in place of Cu, on the plane", "such_places_per_nm2": 1.21, "r²SCAN": {"site_without_the_guest": {"neighbours": "7 Al at a mean 2.59 Å and 2 Cu at a mean 2.60 Å", "Voronoi_volume_A3": 13.8}, "guest_to_neighbours_A": {"Cu": [2.41, 2.64], "Al": [2.56, 2.68, 2.7, 2.77, 2.78, 2.81, 2.84, 3.04, 3.09, 3.15]}, "guest_Voronoi_volume_A3": 15.1, "largest_move_of_the_host_A": 0.25, "segregation_energy_eV": -0.21}}, {"form": "in place of Cu, on the plane (the roomiest site)", "such_places_per_nm2": 1.21, "r²SCAN": {"site_without_the_guest": {"neighbours": "9 Al at a mean 2.68 Å and 2 Cu at a mean 2.70 Å", "Voronoi_volume_A3": 13.9}, "guest_to_neighbours_A": {"Cu": [2.42, 2.7], "Al": [2.55, 2.69, 2.7, 2.75, 2.8, 2.83, 2.88, 2.92, 2.97]}, "guest_Voronoi_volume_A3": 15.1, "largest_move_of_the_host_A": 0.22, "segregation_energy_eV": -0.16}}, {"form": "in place of Cu, 1.9 Å from the plane", "such_places_per_nm2": 1.21, "r²SCAN": {"site_without_the_guest": {"neighbours": "8 Al at a mean 2.58 Å and 2 Cu at a mean 2.70 Å", "Voronoi_volume_A3": 13.3}, "guest_to_neighbours_A": {"Cu": [2.5, 2.76], "Al": [2.62, 2.63, 2.65, 2.69, 2.74, 2.74, 2.75, 2.83, 3.09]}, "guest_Voronoi_volume_A3": 14.9, "largest_move_of_the_host_A": 0.25, "segregation_energy_eV": 0.03}}, {"form": "in place of Cu, 1.5 Å from the plane", "such_places_per_nm2": 1.21, "r²SCAN": {"site_without_the_guest": {"neighbours": "8 Al at a mean 2.59 Å and 2 Cu at a mean 2.62 Å", "Voronoi_volume_A3": 13.1}, "guest_to_neighbours_A": {"Cu": [2.49, 2.61], "Al": [2.57, 2.58, 2.65, 2.71, 2.76, 2.76, 2.79, 2.84, 3.17]}, "guest_Voronoi_volume_A3": 14.4, "largest_move_of_the_host_A": 0.22, "segregation_energy_eV": 0.07}}, {"form": "in place of Cu, 1.9 Å from the plane", "such_places_per_nm2": 1.21, "r²SCAN": {"site_without_the_guest": {"neighbours": "9 Al at a mean 2.63 Å and 2 Cu at a mean 2.62 Å", "Voronoi_volume_A3": 13.0}, "guest_to_neighbours_A": {"Cu": [2.47, 2.64], "Al": [2.62, 2.64, 2.65, 2.65, 2.68, 2.71, 2.77, 2.83, 3.05]}, "guest_Voronoi_volume_A3": 14.3, "largest_move_of_the_host_A": 0.22, "segregation_energy_eV": 0.08}}, {"form": "off its site, 0.2 Å from the plane, with one Cu site left empty 2.3 Å away", "such_places_per_nm2": 1.21, "r²SCAN": {"site_without_the_guest": {"neighbours": "7 Al at a mean 2.52 Å and 3 Cu at a mean 2.75 Å", "Voronoi_volume_A3": 13.1}, "guest_off_that_site_A": 2.34, "guest_to_neighbours_A": {"Cu": [2.51, 2.65, 2.77, 2.94], "Al": [2.57, 2.61, 2.61, 2.72, 2.88, 3.07, 3.14]}, "guest_Voronoi_volume_A3": 16.0, "largest_move_of_the_host_A": 2.23, "segregation_energy_eV": 0.2}}, {"form": "in place of Cu, 1.6 Å from the plane (the tightest site)", "such_places_per_nm2": 1.21, "r²SCAN": {"site_without_the_guest": {"neighbours": "8 Al at a mean 2.55 Å and 2 Cu at a mean 2.48 Å", "Voronoi_volume_A3": 12.3}, "guest_to_neighbours_A": {"Cu": [2.41, 2.46], "Al": [2.57, 2.57, 2.65, 2.67, 2.68, 2.7, 2.76, 2.78]}, "guest_Voronoi_volume_A3": 13.7, "largest_move_of_the_host_A": 0.25, "segregation_energy_eV": 0.37}}], "lowest_form": {"segregation_energy_eV": {"r²SCAN": -0.21, "PBEsol": -0.2, "RPBE": -0.12}, "agreement": "The methods agree on the sign. In r²SCAN, PBEsol and RPBE the boundary binds the guest. They span 0.09 eV, or 43% of the largest."}, "cohesion": {"method": "The cell is parted at the weakest cut that was found for the clean boundary (others may be as weak) by 13 Å of vacuum, with a dipole correction, and relaxed. The change in the work of separation is the guest's energy on the faces less that in its lowest form at the boundary (Rice and Wang's measure), so a positive one strengthens it and a negative one embrittles it. This is ideal brittle parting, with no plasticity, and it matters only as far as the guest gathers there. r²SCAN relaxed 5 of the potential's forms on the faces.", "lab_check": "Too few measurements could be compared to pass or fail our changes to cohesion in conducting compounds. r²SCAN had the right sign for 0 of 2 guests that mechanical tests find to strengthen NiAl's boundaries, or for 2 of 2 with the guest left where the cut finds it. No other compound was checked.", "doubts": ["Some of these results are doubtful; see the notes after them."], "with_the_guest_in_its_lowest_form_on_or_just_under_either_face": {"form": "in place of Cu, 1.0 Å beneath the outermost plane of a face that ends in Al, though open to the vacuum", "r²SCAN": {"site_without_the_guest": {"neighbours": "7 Al at a mean 2.58 Å and 2 Cu at a mean 2.54 Å"}, "guest_to_neighbours_A": {"Cu": [2.5, 2.61], "Al": [2.62, 2.66, 2.68, 2.71, 2.71, 2.79, 2.94]}, "largest_move_of_the_host_A": 0.26, "guest_Bader_charge_e": 0.53, "change_in_work_function_eV": -0.02, "segregation_energy_eV": -0.65}, "change_in_work_of_separation_eV_per_guest": {"r²SCAN": -0.45, "PBEsol": -0.42, "RPBE": -0.35}, "at_this_coverage": {"r²SCAN": {"J_m2": -0.09, "percent_of_the_clean_work": -3.8}}, "agreement": "The methods agree on the sign. In r²SCAN, PBEsol and RPBE it lowers the work of separation of the boundary. They span 0.10 eV, or 22% of the largest."}, "with_the_guest_left_where_that_cut_finds_it": {"form": "in place of Cu, 0.3 Å beneath the outermost plane of a face that ends in Al, though open to the vacuum", "r²SCAN": {"site_without_the_guest": {"neighbours": "6 Al at a mean 2.53 Å and 2 Cu at a mean 2.64 Å"}, "guest_off_that_site_A": 0.35, "guest_to_neighbours_A": {"Al": [2.54, 2.64, 2.7, 2.73, 2.79, 3.15], "Cu": [2.64, 2.64]}, "largest_move_of_the_host_A": 0.64, "change_in_work_function_eV": -0.11, "segregation_energy_eV": -0.47}, "change_in_work_of_separation_eV_per_guest": {"r²SCAN": -0.27, "PBEsol": -0.3, "RPBE": -0.19}, "at_this_coverage": {"r²SCAN": {"J_m2": -0.05, "percent_of_the_clean_work": -2.3}}, "agreement": "The methods agree on the sign. In r²SCAN, PBEsol and RPBE it lowers the work of this parting, which isn't the easiest. They span 0.11 eV, or 37% of the largest."}, "notes_on_the_results": {"doubts": ["So its faces are metastable, and the value of a guest that disturbs them is unsure by up to about 0.7 eV."]}}, "structure": {"about": "The lowest form at the boundary, relaxed in r²SCAN, in Å, from the guest outwards. The boundary is normal to z.", "cell": [[8.487, 4.875, 0.0], [0.0, 9.75, 0.0], [0.0, 0.0, 24.134]], "atoms": "Al 0.00 0.00 0.00; Cu -0.83 -1.48 1.71; Al 0.59 0.95 -2.30; Cu 1.27 -1.53 -1.74; Al 2.67 -0.18 -0.18; Al -0.91 -2.48 -0.57; Al 1.38 2.15 1.08; Al -1.62 0.98 2.04; Al -0.75 2.63 -0.65; Al 1.35 -0.29 2.49; Al -2.23 0.72 -1.94; Al -2.97 -0.79 0.35; Al 1.42 -2.66 0.91; Cu -3.01 1.88 0.23; Cu -0.83 3.33 1.71; Al -0.73 -1.72 -3.36; Cu -2.86 -1.74 -1.90; Cu 1.34 3.27 -1.83; Cu -0.79 -0.35 3.90; Cu 3.57 -1.54 1.62; Al 3.55 2.18 -0.97; Cu 1.39 -0.47 -4.08; Al 3.49 -0.26 -2.73; Al 0.00 2.14 3.89; Al -1.51 -3.86 1.93; Al -2.94 -1.57 3.15; Al 0.67 -3.99 -2.16; Al 3.43 -2.82 -1.35; Cu -2.89 3.18 -1.90; Al -0.74 3.16 -3.43; Al 4.24 1.01 1.86; Al 0.00 -2.73 3.90; Cu 0.03 -4.77 0.07; Al -0.74 0.80 -4.76; Cu -2.86 -0.48 -4.02; Cu 3.48 3.34 1.62; Al 2.66 2.11 3.83; Al 2.22 2.04 -4.14; Al -2.18 -4.17 -2.07; Cu 3.46 -0.35 3.81; Al 2.50 4.69 -0.17; Al 2.65 -2.74 3.85; Al 1.29 4.67 2.45; Al 2.18 -2.84 -4.09; Al 1.33 -0.42 5.29; Al -2.94 0.94 4.55; Al -3.65 1.97 -4.04; Cu -0.81 0.86 5.97; Al -2.83 -5.41 0.29; Cu 1.39 4.41 -4.07; Al -3.63 -2.89 -4.06; Al -0.73 -4.05 -4.72; Al 3.49 4.46 -2.71; Al -1.59 -1.58 5.97; Cu 1.38 0.74 -6.18; Al 0.61 -1.69 -6.16; Cu -0.81 -5.20 3.88; Al 3.50 -0.53 -5.51; Al -2.93 -3.92 4.53; Al -2.08 -1.71 -6.12; Cu -2.86 0.71 -6.11; Cu 3.40 4.51 3.85; Cu 3.43 0.83 5.91; Al 0.63 3.18 -6.17; Al -1.58 3.30 5.96; Al 1.30 4.45 5.29; Al 1.31 2.11 6.58; Al -2.09 3.15 -6.13; Cu -0.81 -4.01 5.98; Al 1.32 -2.77 6.59; Al 4.03 5.79 1.89; Cu -2.87 -5.38 -4.07; Al 4.20 -1.60 5.93; Al -0.73 0.64 -7.57; Al -2.91 -6.47 3.18; Al 3.50 4.35 -5.50; Al 3.50 2.00 -6.81; Cu -2.85 -4.15 -6.13; Al 4.20 3.27 5.93; Al -2.93 0.77 7.37; Al -0.03 -0.40 8.05; Cu -0.81 2.07 8.04; Al 2.63 -0.46 7.99; Cu 1.39 5.62 -6.15; Al 2.17 -0.52 -8.25; Cu -0.81 -2.82 8.06; Cu 1.37 1.95 -8.28; Al -0.73 -4.23 -7.56; Cu 1.41 -2.91 -8.22; Cu -2.85 1.91 -8.20; Cu 3.43 5.71 5.92; Al -2.94 -4.10 7.35; Cu 3.42 2.03 8.00; Al -3.66 -0.56 -8.20; Al -0.73 -1.71 -8.94; Cu 3.42 -2.85 8.00; Cu -2.86 -2.94 -8.19; Al -0.04 4.48 8.06; Al -2.94 -1.58 8.68; Al 2.62 4.41 7.98; Al -0.76 3.20 -8.93; Al 2.17 4.34 -8.23; Al 1.31 1.85 9.37; Al 1.32 -2.91 9.39; Al -1.53 0.84 10.07; Al 0.61 0.59 -10.22; Al 3.52 6.87 -6.80; Cu -0.80 -1.57 10.17; Al -2.14 0.56 -10.17; Al 3.50 1.90 -9.61; Al -3.65 -5.43 -8.20; Cu 1.36 -1.75 -10.45; Cu -0.80 3.27 10.17; Al 4.17 0.70 9.91; Cu -2.84 -1.77 -10.36; Cu 3.49 -1.71 10.23; Cu 1.25 3.16 -10.47; Al -1.47 -4.00 10.16; Al 0.75 -4.18 -10.17; Al 1.28 -0.59 11.07; Cu -2.83 3.10 -10.37; Al -2.94 -6.44 8.67; Al -2.24 -4.22 -10.18; Cu 3.48 3.14 10.27; Al 3.45 -0.53 -10.96; Al 1.36 4.39 10.80; Al -2.84 -1.04 11.44; Al -0.70 -2.49 -11.71; Al -0.82 2.13 -11.78; Al 4.14 5.54 9.90; Al 2.19 1.77 11.90; Al 3.54 6.67 -9.62; Al 3.43 4.26 -11.15; Al 2.38 -3.10 11.92; Cu -3.59 1.44 12.05; Cu -0.68 -5.18 -11.80; Cu -3.87 -3.34 -11.99; Al -2.93 -5.86 11.44"}, "run_times": ["relaxations with the learned potential PET-MAD, which propose the guest's sites, 3 runs (96 to 138 atoms): 31 to 334 s each on 16 vCPUs (AMD EPYC, Intel Xeon).", "r²SCAN relaxation, 22 runs (96 to 138 atoms): 84 to 487 s each on 8 vCPUs (AMD EPYC, Intel Xeon).", "r²SCAN single point, with a search for lower electronic states, in the DFT code, 2 runs (96 atoms): 283 to 375 s each on 8 vCPUs (AMD EPYC).", "PBEsol stresses of the perfect crystal, for its lattice, in the DFT code (6 atoms): 51 s on 16 vCPUs (AMD EPYC).", "PBEsol single point, with a search for lower electronic states, in the DFT code, 2 runs (96 atoms): 139 to 158 s each on 8 vCPUs (AMD EPYC).", "RPBE stresses of the perfect crystal, for its lattice, in the DFT code (6 atoms): 49 s on 16 vCPUs (AMD EPYC).", "RPBE single point, with a search for lower electronic states, in the DFT code, 2 runs (96 atoms): 138 to 153 s each on 8 vCPUs (AMD EPYC).", "r²SCAN single point, with a search for lower electronic states, in the DFT code (138 atoms): 32 s on one H100.", "r²SCAN single point, with a search for lower electronic states, in the DFT code, 5 runs (138 atoms): 377 to 439 s each on 16 vCPUs (AMD EPYC).", "r²SCAN single point, with a search for lower electronic states, in the DFT code, 6 runs (138 atoms): 28 to 51 s each on one H200.", "PBEsol single point, with a search for lower electronic states, in the DFT code, 4 runs (138 atoms): 18 to 28 s each on one H200.", "PBEsol single point, with a search for lower electronic states, in the DFT code (138 atoms): 16 s on one H100.", "RPBE single point, with a search for lower electronic states, in the DFT code, 4 runs (138 atoms): 15 to 23 s each on one H200.", "RPBE single point, with a search for lower electronic states, in the DFT code (138 atoms): 23 s on one H100."]}